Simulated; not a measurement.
{"formula": "Sr4ZnIn2", "space_group": "R-3m", "property": "electric field gradients and quadrupole couplings", "method": {"name": "r²SCAN", "program": "dft", "known_error": "In our tests on 74 crystals, none a known magnet or with a U, 83 quadrupole couplings lay typically 10% from the measured ones, but small ones can be far off, and in four salts with nearly degenerate d orbitals Fe's Mössbauer splittings were mostly 1.6 to 3 times too large."}, "notes": ["The gradients are for atoms at rest. Vzz is the tensor's principal value of largest size. A coupling is the size of eQVzz/h, for the isotope's tabulated quadrupole moment Q (Stone, IAEA, INDC(NDS)-0833, 2021). A site's number counts its element's sites in the structure's order.", "Spin–orbit coupling is left out, which can move the gradients at and beside In. In our tests it moved some heavy elements' by next to nothing, and Bi's in Bi₂Se₃ by over half.", "The gradients are those of the magnetic state, whose order, uneven filling of the orbitals or slight distortion can give a site a gradient or an asymmetry that the structure's symmetry forbids. Where it makes a site's atoms differ, the largest is given. An NQR line leaves out the hyperfine field of that order, which would split it."], "caution": "Some of these results are doubtful; see the notes after them.", "structure": {"cell": {"a": 5.685, "c": 27.97}, "sites": [["Sr", "6c", 0, 0, 0.1229], ["Sr", "6c", 0, 0, 0.3729], ["Zn", "3a", 0, 0, 0], ["In", "6c", 0, 0, 0.25]], "relaxed_in": "r²SCAN", "starting_structure": "a calculated one from the Alexandria database"}, "values": {"sites": {"Sr1": {"Vzz_1e21_V_per_m2": -1.82, "asymmetry": 0.0, "isotope": "87Sr", "quadrupole_coupling_size_MHz": 13.4, "highest_NQR_line_MHz": 2.24}, "Sr2": {"Vzz_1e21_V_per_m2": 2.06, "asymmetry": 0.0, "isotope": "87Sr", "quadrupole_coupling_size_MHz": 15.2, "highest_NQR_line_MHz": 2.53}, "Zn": {"Vzz_1e21_V_per_m2": 0.57, "asymmetry": 0.0, "isotope": "67Zn", "quadrupole_coupling_size_MHz": 1.69, "highest_NQR_line_MHz": 0.507}, "In": {"Vzz_1e21_V_per_m2": 0.33, "asymmetry": 0.0, "Vzz_axis": "along c (towards a neighbouring Sr)", "isotope": "115In", "quadrupole_coupling_size_MHz": 6.24, "highest_NQR_line_MHz": 1.04}}}, "ground_state": {"method": "r²SCAN", "program": "dft", "energy_above_hull_meV_per_atom": 65, "magnetic_order": "ferromagnetic", "kind_of_order_is_decided_in_this_method": false}, "notes_on_the_results": {"notes": ["By Löwdin's projections, In's p orbital along the axis of Vzz holds 0.88 electrons, and the two across it 0.88 each on average. These counts move charge from anions to cations, so they compare only between sites with like neighbours, and to about 0.03 electron. In our tests an imbalance of under 0.2 electron followed the gradient poorly.", "At Sr1, Sr2 and Zn, a coarser mesh of k-points may change the gradient by up to a quarter, or by 0.04 × 10²¹ V/m² where it is small.", "The remaining notes are on the crystal's structure and ground state.", "The magnetic order is undecided, since the lowest states are too close to rank with confidence. DFT often gives a metal weak moments that the real one lacks, so this one's may not be real."]}, "run_times": {"this_property": ["r²SCAN single point with electric field gradients, 2 runs (7 atoms, spin-polarised): 41 s (864 k-points) and 83 s (1,728 k-points) on 16 vCPUs (AMD EPYC).", "r²SCAN single point (7 atoms, 392 k-points, spin-polarised): 29 s on 16 vCPUs (AMD EPYC).", "Together these used 41 vCPU-minutes."]}}